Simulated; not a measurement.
{"formula": "Cu9V4O18Cl2", "space_group": "P-1", "property": "effective masses", "method": {"name": "r²SCAN without spin–orbit coupling or phonons, as the bare bands' conductivity masses, averaged over each edge's carriers at 300 K", "program": "The DFT code and BoltzTraP2 26.3.1"}, "notes": ["A carrier's mass is the harmonic mean over directions.", "The distance to the next band is the least at one k-point, among the states within 0.1 eV of the edge.", "A density-of-states mass is that of one band with both spins which would hold as many carriers.", "The moments are held in their order, which a real crystal may have lost at 300 K. Another order, even of nearly the same energy, can halve or double a heavy mass.", "Values are capped at 50 mₑ. A heavier mass is only rough, and the interpolation's noise can make it far too light.", "Coordinates of k are in the reciprocal axes of the conventional cell.", "The remaining notes are on the crystal's structure and ground state.", "r²SCAN can choose the wrong magnetic order, or give one to a crystal that really has none."], "caution": "Some of these results are doubtful; see the notes after them.", "structure": {"cell": {"a": 6.427, "b": 8.263, "c": 9.179, "alpha": 104.94, "beta": 96.19, "gamma": 107.24}, "sites": [["Cu", "1a", 0, 0, 0], ["Cu", "1b", 0, 0, 0.5], ["Cu", "1d", 0.5, 0, 0], ["Cu", "2i", 0.1467, 0.7255, 0.0306], ["Cu", "2i", 0.1657, 0.8308, 0.6872], ["Cu", "2i", 0.4107, 0.5389, 0.639], ["V", "2i", 0.1123, 0.5864, 0.3515], ["V", "2i", 0.3227, 0.2526, 0.8501], ["O", "2i", 0.0867, 0.7824, 0.4636], ["O", "2i", 0.1157, 0.5902, 0.172], ["O", "2i", 0.1265, 0.2341, 0.9653], ["O", "2i", 0.133, 0.5872, 0.6575], ["O", "2i", 0.1923, 0.8867, 0.9038], ["O", "2i", 0.2104, 0.0703, 0.6832], ["O", "2i", 0.3446, 0.5404, 0.4214], ["O", "2i", 0.3903, 0.4409, 0.8056], ["O", "2i", 0.4557, 0.7773, 0.0513], ["Cl", "2i", 0.3458, 0.1299, 0.2752]], "relaxed_in": "r²SCAN", "starting_structure": "a measured one from the Crystallography Open Database"}, "values": {"electron_mass_mₑ": 7.3, "electron_masses_by_direction_mₑ": {"at 10° from a": 3.0, "at 16° from [110]": 15, "normal to the ab plane": "over 50"}, "electron_density_of_states_mass_mₑ": 4.6, "effective_density_of_conduction_states_at_300_K_per_cm3": 2.4e+20, "conduction_bottom_at": "zone-boundary point k = (0.5, −0.5, 0)", "distance_to_the_next_conduction_band_of_its_spin_eV": 0.16, "distance_to_the_conduction_bottom_of_the_other_spin_eV": 0.08, "hole_mass_mₑ": 6.2, "hole_masses_by_direction_mₑ": {"along a": 2.2, "at 13° from c": 45, "at 11° from the normal to the ac plane": "over 50"}, "hole_density_of_states_mass_mₑ": 5.0, "effective_density_of_valence_states_at_300_K_per_cm3": 2.8e+20, "valence_top_at": "zone-boundary point k = (0, 0.5, −0.5)", "distance_to_the_next_valence_band_of_its_spin_eV": 0.22, "distance_to_the_valence_top_of_the_other_spin_eV": 0.25}, "ground_state": {"method": "r²SCAN", "program": "dft", "energy_above_hull_meV_per_atom": 0, "magnetic_order": "ferrimagnetic", "kind_of_order_is_decided_in_this_method": false}, "notes_on_the_results": {"notes": ["Electrons, whose edge lies at the zone-boundary point k = (0.5, −0.5, 0): 3.01 mₑ at 10° from a, 14.7 at 16° from [110] and 86 normal to the ab plane, with a harmonic mean of 7.28. Their density-of-states mass, that of one band with both spins which would hold as many carriers as all their valleys do, is 4.55 mₑ. At the edge's own wavevector, the next band of its spin lies 0.29 eV higher. Among the states within 0.1 eV of the edge, that vertical distance falls to about 0.16 eV. The other spin's edge lies about 0.08 eV higher.", "Holes, whose edge lies at the zone-boundary point k = (0, 0.5, −0.5): 2.19 mₑ along a, 45.1 at 13° from c and 250 at 11° from the normal to the ac plane, with a harmonic mean of 6.22. Their density-of-states mass, that of one band with both spins which would hold as many carriers as all their valleys do, is 5.04 mₑ. At the edge's own wavevector, the next band of its spin lies 0.33 eV lower. Among the states within 0.1 eV of the edge, that vertical distance falls to about 0.22 eV. The other spin's edge lies about 0.25 eV lower.", "HSE06 puts the conduction bottom at zone-boundary point k = (0, 0, 0.5), so the electrons' masses may differ from these.", "The gap of these bands, 0.53 eV, is well under HSE06's, 2.71, but HSE06 can overstate the gaps of such compounds, so either may be the nearer.", "The remaining notes are on the crystal's structure and ground state.", "The magnetic order is undecided, since the lowest states are too close to rank with confidence.", "Without a U, the gap in r²SCAN of a compound with moments on an open d shell can be several times too narrow."], "on_the_method": {"known_error": "We have no test on magnets or on bands as narrow as its electrons' and holes', whose masses depend strongly on the functional, and whose real carriers often hop as small polarons."}}, "run_times": {"this_property": ["r²SCAN single point with band energies, 7 runs (33 atoms, 96 k-points, spin-polarised): from 72 s (bands at 71 k-points) to 2.4 min (bands at 160 k-points) on 16 vCPUs (AMD EPYC), summing to 14 min.", "BoltzTraP2, band interpolation and Boltzmann transport (33 atoms, 11 bands, 325 irreducible k-points): 6 s on 4 vCPUs (AMD EPYC).", "Together these used 3.7 vCPU-hours."]}}